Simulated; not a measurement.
{"material": "amorphous SiO₂/largely crystalline HfO₂ with an oxide layer of 50% Nb and 50% Zr, at 10.9×10¹⁴ cations/cm²", "family": "thinner and thicker dipole layers between amorphous silica and largely crystalline hafnia", "design": {"dopant": "Zr", "codopant": "Nb", "share": 50, "cations": 12}, "added_cations_1e14_per_cm2": {"Nb": 5.44, "Zr": 5.44}, "method": "Learned potentials made this structure. NEP89 quenched the two films, and PET-MAD relaxed them, and then, with every mass set to 25 u, melted the middle of the stack at 5000 K, held it at 3200 K for 4.5 ps, cooled it to 1400 K in 9 ps and then to 100 K, and relaxed it. r²SCAN at 500 eV (PAW, Γ point, dipole correction) then relaxed it for up to 12 steps, towards 0.12 eV/Å. Atoms tagged 0 stayed where the potentials put them, and those tagged 2 moved as one body. The undoped stacks' and crystalline oxides' values were calculated beforehand in the DFT code, with the same PAW files. A threshold shift is the vacuum step of a blank, which is the same stack with a layer of HfO₂, less this stack's. The blank's layer has as many cations as this one. What HSE06 adds to the blank is taken from a blank with eight. No cell was tested for whether bonds still join the silica to the hafnia.", "check_against_measurements": "At this dose the method failed its check. With La, Al and Y, mean shifts from the blank were 0.37 V off, where predicting no shift gives 0.29, though the three came out in the measured order. From the stack with no layer, which wasn't the check's zero, they were 0.20 V off. The measured values were interpolated or scaled from other doses, and the other elements and quantities are unchecked at this one. No measured shift was compared for Nb. No measured shift was compared for Zr.", "limits": "There is no silicon channel, gate metal or fixed charge, and the layer was put at the interface by hand. The potentials have no explicit long-range electrostatics. PET-MAD's energies favour large dipoles more than r²SCAN's do, so it probably exaggerates differences between layers. The slab's free faces can set its gap. The melt's height is fixed by an assumed volume for each oxide, which the added thickness mostly repeats.", "note": "This is one small glass. Its step scatters from glass to glass by 0.6 to 1.2 V, depending on the layer, so only the mean of many is a prediction. A state's shares are as the DFT code divides it among the atoms, and another division would give other shares.", "zero_of_the_shifts": "The blank only adds HfO₂ to HfO₂, which should shift nothing, yet its vacuum step lies 0.41 ± 0.05 V from that of the stack with no layer, for an unknown cause. So the zero of these shifts is unsure by about that much, and those from the blank were mostly more negative than the measured ones. This layer's mean shift is negative from the blank and positive from the stack with no layer, so the calculation doesn't show which way it moves a threshold.", "threshold_shift_of_all_cells_V": {"mean": -0.252, "standard_error": 0.07, "cells": 127, "mean_from_the_stack_with_no_layer": 0.148}, "r2SCAN": {"vacuum_step_hafnia_less_silica_eV": -0.881, "slab_gap_eV": 3.418, "highest_filled_state_shares": {"O": 0.95, "Si": 0.0, "Hf": 0.04, "Zr": 0.01, "Nb": 0.0}, "lowest_empty_state_shares": {"O": 0.29, "Si": 0.01, "Hf": 0.0, "Zr": 0.06, "Nb": 0.65}, "threshold_shift_V": -0.264, "largest_force_left_eV_per_angstrom": 0.096, "dopants": {"Nb": {"effective_coordination_number": 4.8, "oxygen_bond_angstrom": 1.92, "share_of_its_oxygens_on_Si": 0.15, "share_of_its_oxygens_on_Hf": 0.31}, "Zr": {"effective_coordination_number": 5.47, "oxygen_bond_angstrom": 2.095, "share_of_its_oxygens_on_Si": 0.26, "share_of_its_oxygens_on_Hf": 0.35}}, "Si_O_Si_bridges": 42, "oxygens_on_one_Si": 12, "O_O_bonds": 0}, "structure_from_the_learned_potentials": {"cell_angstrom": [10.5, 10.5, 31.0], "elements": "O Si Si O O Si Si O O Si O O Si O O O O O Si O O O O O O O O O Si O O Si O O O Si Si O O O Si O O O Si O O Si O O Si Si Si O Si O O O O Si O O Si Si Si O Si Si O O O O O O Hf O Hf Hf O O O O Hf Hf O Hf O O O O O O Hf Hf O O Hf Hf O O Hf O O Hf Hf O O O O Hf Hf O O Hf O O Hf O O O O O Hf O O Hf O Hf O Hf O O O O Hf O O O Hf O O O O Hf O Zr Zr Nb O O O Nb O O O Zr O Nb O O Nb O O O O O O Nb O Zr Nb Zr O O O O O O O Zr O O O", "tags": "011101000001011010001111010101010000000011110111101000111001010111011001112211222121221112221211221122122221111211211122121212111222221211221121111111111111111111111111111111111111111", "positions_angstrom": [[0.079, 10.281, 7.694], [8.891, 2.293, 10.765], [7.001, 6.424, 9.62], [1.122, 3.704, 9.868], [1.404, 2.57, 7.491], [6.766, 3.527, 9.078], [5.028, 10.358, 7.059], [2.867, 2.865, 5.38], [10.083, 4.404, 7.714], [9.795, 4.608, 6.103], [2.537, 8.238, 8.463], [6.206, 4.072, 12.359], [1.362, 2.436, 5.869], [9.455, 7.227, 18.174], [8.261, 3.344, 9.702], [9.0, 10.304, 5.535], [8.417, 6.527, 8.858], [5.268, 10.115, 8.638], [1.043, 3.939, 8.29], [8.203, 4.44, 5.752], [9.053, 9.045, 9.277], [7.12, 6.278, 11.227], [9.921, 3.073, 11.718], [10.368, 6.997, 10.398], [4.459, 1.349, 6.755], [10.068, 9.104, 15.103], [0.972, 0.906, 5.479], [6.421, 9.728, 11.031], [0.024, 10.211, 6.057], [5.395, 1.451, 12.587], [4.045, 9.175, 6.526], [6.145, 2.564, 11.743], [6.815, 3.069, 7.535], [0.403, 8.743, 5.536], [2.076, 5.134, 7.896], [9.358, 0.05, 8.747], [3.682, 5.298, 8.118], [0.218, 3.483, 5.342], [10.279, 6.094, 5.653], [7.656, 1.917, 5.416], [3.095, 7.498, 9.877], [0.17, 7.682, 12.932], [6.289, 5.083, 9.048], [1.904, 2.584, 12.15], [0.621, 7.326, 6.276], [3.628, 5.961, 9.649], [2.099, 9.183, 19.971], [5.605, 9.096, 9.847], [4.798, 6.391, 12.526], [2.228, 7.192, 6.065], [9.963, 9.071, 13.504], [4.264, 2.882, 6.226], [7.805, 0.562, 6.281], [8.265, 0.832, 7.826], [7.682, 1.746, 15.743], [5.793, 2.734, 10.127], [6.226, 7.76, 9.181], [6.435, 10.212, 6.276], [4.238, 3.925, 7.484], [0.729, 6.791, 11.727], [4.31, 6.599, 7.364], [0.96, 5.209, 12.043], [3.308, 7.849, 7.074], [0.903, 3.678, 11.475], [9.648, 7.536, 9.066], [9.609, 1.036, 10.01], [7.058, 3.302, 5.964], [6.263, 5.699, 12.499], [2.208, 7.436, 11.288], [5.545, 3.432, 5.347], [0.199, 7.421, 7.86], [7.667, 1.811, 11.729], [9.769, 7.277, 21.973], [4.303, 5.519, 20.067], [4.266, 3.817, 24.132], [0.384, 3.819, 25.606], [6.023, 9.026, 21.529], [3.259, 7.375, 20.244], [5.682, 5.572, 23.649], [3.152, 5.566, 23.844], [2.826, 0.315, 25.655], [4.457, 0.492, 21.861], [6.93, 2.066, 25.232], [0.629, 5.603, 21.515], [8.404, 5.567, 23.844], [6.931, 9.065, 25.233], [4.668, 3.843, 22.101], [4.095, 4.133, 17.936], [7.569, 0.732, 14.539], [8.076, 7.315, 25.656], [5.635, 3.82, 25.604], [5.679, 2.069, 23.647], [2.86, 3.862, 19.596], [1.681, 9.064, 25.234], [1.844, 0.269, 21.832], [9.803, 3.698, 21.956], [1.681, 5.565, 25.235], [4.268, 7.317, 24.133], [6.833, 1.315, 17.045], [3.653, 9.43, 16.158], [1.681, 2.066, 25.232], [0.385, 0.319, 25.606], [9.318, 0.128, 18.147], [9.518, 3.816, 24.132], [9.517, 7.318, 24.133], [0.384, 7.321, 25.608], [0.43, 2.07, 23.649], [1.344, 0.916, 17.265], [9.778, 0.344, 21.964], [8.491, 7.356, 20.194], [5.782, 5.6, 21.506], [3.153, 9.066, 23.844], [6.753, 6.173, 19.554], [8.624, 3.627, 20.256], [8.076, 0.315, 25.655], [9.961, 1.976, 19.974], [10.334, 1.964, 17.881], [6.617, 3.957, 18.013], [2.826, 7.313, 25.657], [3.152, 2.068, 23.843], [7.097, 7.289, 21.776], [8.403, 9.067, 23.844], [8.521, 0.215, 20.273], [2.827, 3.816, 25.658], [1.737, 5.815, 19.652], [9.516, 0.317, 24.131], [4.688, 2.48, 19.924], [5.9, 2.206, 21.51], [4.26, 1.957, 16.28], [4.266, 0.317, 24.131], [5.634, 0.321, 25.605], [0.432, 5.571, 23.65], [8.403, 2.068, 23.842], [5.634, 7.32, 25.608], [0.671, 9.048, 21.567], [0.431, 9.07, 23.648], [7.058, 5.955, 16.617], [9.81, 9.011, 20.144], [6.931, 5.565, 25.234], [5.681, 9.07, 23.65], [4.518, 7.293, 21.962], [7.093, 3.995, 21.476], [8.077, 3.815, 25.657], [0.803, 2.048, 21.571], [2.786, 7.55, 14.524], [6.789, 10.349, 12.934], [5.362, 2.328, 17.954], [1.964, 0.823, 13.031], [7.234, 3.298, 15.306], [2.213, 1.077, 14.765], [7.338, 9.067, 19.894], [3.268, 0.2, 20.315], [1.797, 3.895, 21.456], [4.916, 6.936, 16.125], [0.368, 10.354, 12.908], [0.267, 5.462, 17.98], [3.171, 10.022, 12.601], [6.482, 7.46, 15.251], [3.722, 7.241, 18.219], [5.654, 8.754, 13.886], [3.08, 0.587, 16.619], [1.245, 8.536, 17.119], [1.783, 5.976, 16.746], [9.627, 5.501, 20.094], [7.384, 1.977, 19.923], [1.804, 7.302, 21.72], [2.221, 1.865, 20.023], [2.716, 7.577, 16.528], [8.485, 9.244, 12.91], [9.669, 8.916, 17.06], [8.073, 4.378, 16.617], [3.826, 8.075, 13.011], [4.205, 8.508, 10.515], [4.537, 9.082, 20.175], [9.682, 5.188, 16.211], [3.878, 0.581, 18.442], [9.165, 3.841, 18.247], [7.68, 8.467, 16.171], [7.021, 6.215, 13.867], [5.374, 5.738, 18.05], [1.208, 3.602, 18.339], [9.203, 2.172, 16.241], [7.013, 0.308, 21.738]]}, "structure_after_r2SCAN": {"cell_angstrom": [10.5, 10.5, 31.0], "elements": "O Si Si O O Si Si O O Si O O Si O O O O O Si O O O O O O O O O Si O O Si O O O Si Si O O O Si O O O Si O O Si O O Si Si Si O Si O O O O Si O O Si Si Si O Si Si O O O O O O Hf O Hf Hf O O O O Hf Hf O Hf O O O O O O Hf Hf O O Hf Hf O O Hf O O Hf Hf O O O O Hf Hf O O Hf O O Hf O O O O O Hf O O Hf O Hf O Hf O O O O Hf O O O Hf O O O O Hf O Zr Zr Nb O O O Nb O O O Zr O Nb O O Nb O O O O O O Nb O Zr Nb Zr O O O O O O O Zr O O O", "tags": "011101000001011010001111010101010000000011110111101000111001010111011001112211222121221112221211221122122221111211211122121212111222221211221121111111111111111111111111111111111111111", "positions_angstrom": [[0.079, 10.281, 7.694], [8.929, 2.33, 10.742], [7.033, 6.444, 9.551], [1.096, 3.737, 9.86], [1.404, 2.57, 7.491], [6.794, 3.556, 9.065], [5.028, 10.358, 7.059], [2.867, 2.865, 5.38], [10.083, 4.404, 7.714], [9.795, 4.608, 6.103], [2.537, 8.238, 8.463], [6.29, 4.155, 12.303], [1.362, 2.436, 5.869], [9.542, 7.471, 17.938], [8.292, 3.385, 9.684], [9.0, 10.304, 5.535], [8.437, 6.525, 8.775], [5.268, 10.115, 8.638], [1.043, 3.939, 8.29], [8.203, 4.44, 5.752], [9.045, 9.049, 9.273], [7.199, 6.332, 11.148], [9.957, 3.085, 11.721], [10.36, 7.005, 10.381], [4.459, 1.349, 6.755], [10.162, 9.368, 14.929], [0.972, 0.906, 5.479], [6.419, 9.758, 10.992], [0.024, 10.211, 6.057], [5.424, 1.545, 12.566], [4.045, 9.175, 6.526], [6.18, 2.646, 11.718], [6.815, 3.069, 7.535], [0.403, 8.743, 5.536], [2.076, 5.134, 7.896], [9.358, 0.05, 8.747], [3.682, 5.298, 8.118], [0.218, 3.483, 5.342], [10.279, 6.094, 5.653], [7.656, 1.917, 5.416], [3.1, 7.484, 9.859], [0.167, 7.746, 12.887], [6.301, 5.106, 9.005], [1.998, 2.684, 12.063], [0.621, 7.326, 6.276], [3.631, 5.944, 9.647], [2.151, 9.447, 19.739], [5.632, 9.089, 9.818], [4.892, 6.465, 12.469], [2.228, 7.192, 6.065], [10.039, 9.21, 13.343], [4.264, 2.882, 6.226], [7.805, 0.562, 6.281], [8.265, 0.832, 7.826], [7.718, 1.933, 15.586], [5.814, 2.776, 10.106], [6.263, 7.784, 9.114], [6.435, 10.212, 6.276], [4.238, 3.925, 7.484], [0.733, 6.836, 11.708], [4.31, 6.599, 7.364], [0.958, 5.258, 12.039], [3.308, 7.849, 7.074], [0.922, 3.733, 11.466], [9.645, 7.541, 9.053], [9.625, 1.062, 9.988], [7.058, 3.302, 5.964], [6.355, 5.781, 12.438], [2.206, 7.468, 11.245], [5.545, 3.432, 5.347], [0.199, 7.421, 7.86], [7.689, 1.862, 11.687], [9.836, 7.557, 21.719], [4.361, 5.769, 19.828], [4.341, 4.093, 23.885], [0.459, 4.096, 25.36], [6.088, 9.279, 21.286], [3.313, 7.641, 20.02], [5.756, 5.848, 23.402], [3.227, 5.843, 23.597], [2.901, 0.592, 25.408], [4.512, 0.784, 21.617], [7.005, 2.342, 24.986], [0.694, 5.877, 21.275], [8.478, 5.844, 23.598], [7.006, 9.342, 24.986], [4.724, 4.112, 21.848], [4.137, 4.381, 17.687], [7.644, 0.856, 14.438], [8.15, 7.592, 25.409], [5.71, 4.096, 25.358], [5.754, 2.346, 23.4], [2.92, 4.13, 19.364], [1.756, 9.341, 24.987], [1.906, 0.536, 21.598], [9.863, 3.97, 21.716], [1.755, 5.842, 24.988], [4.342, 7.594, 23.887], [6.887, 1.513, 16.9], [3.757, 9.631, 15.962], [1.755, 2.342, 24.986], [0.46, 0.596, 25.359], [9.381, 0.416, 17.923], [9.593, 4.093, 23.886], [9.592, 7.595, 23.886], [0.459, 7.598, 25.362], [0.505, 2.347, 23.402], [1.41, 1.188, 17.037], [9.846, 0.61, 21.709], [8.55, 7.615, 19.97], [5.846, 5.86, 21.27], [3.228, 9.342, 23.598], [6.822, 6.415, 19.341], [8.675, 3.903, 20.029], [8.151, 0.592, 25.408], [10.022, 2.254, 19.74], [10.412, 2.227, 17.669], [6.68, 4.182, 17.805], [2.9, 7.59, 25.41], [3.227, 2.345, 23.596], [7.172, 7.553, 21.548], [8.477, 9.344, 23.598], [8.571, 0.48, 20.036], [2.901, 4.092, 25.411], [1.792, 6.091, 19.417], [9.591, 0.594, 23.884], [4.749, 2.757, 19.681], [5.962, 2.48, 21.266], [4.315, 2.153, 16.036], [4.341, 0.594, 23.885], [5.709, 0.598, 25.358], [0.506, 5.848, 23.403], [8.478, 2.344, 23.596], [5.709, 7.596, 25.361], [0.724, 9.314, 21.316], [0.506, 9.346, 23.402], [7.149, 6.169, 16.469], [9.875, 9.272, 19.871], [7.006, 5.842, 24.987], [5.756, 9.346, 23.403], [4.59, 7.563, 21.711], [7.155, 4.268, 21.248], [8.151, 4.092, 25.41], [0.865, 2.323, 21.33], [2.831, 7.734, 14.342], [6.84, 10.448, 12.864], [5.397, 2.571, 17.717], [2.072, 0.88, 12.815], [7.227, 3.457, 15.11], [2.271, 1.111, 14.551], [7.398, 9.322, 19.656], [3.317, 0.461, 20.104], [1.852, 4.17, 21.213], [4.993, 7.146, 15.956], [0.491, 10.391, 12.641], [0.307, 5.716, 17.756], [3.317, 10.12, 12.375], [6.615, 7.603, 15.126], [3.786, 7.496, 18.013], [5.732, 8.871, 13.77], [3.148, 0.786, 16.412], [1.356, 8.828, 16.93], [1.808, 6.241, 16.532], [9.688, 5.762, 19.858], [7.448, 2.248, 19.713], [1.866, 7.572, 21.492], [2.275, 2.136, 19.79], [2.795, 7.81, 16.333], [8.558, 9.388, 12.764], [9.78, 9.186, 16.883], [8.138, 4.55, 16.388], [3.957, 8.195, 12.88], [4.247, 8.462, 10.473], [4.588, 9.358, 19.946], [9.712, 5.394, 15.96], [3.934, 0.831, 18.227], [9.218, 4.096, 18.019], [7.778, 8.675, 15.999], [7.15, 6.321, 13.763], [5.431, 5.964, 17.84], [1.262, 3.874, 18.115], [9.227, 2.438, 16.048], [7.069, 0.565, 21.495]]}, "run_times": ["melt and quench of 2 cells with the learned potential PET-MAD, 64 runs (183 atoms): 2,606 to 5,944 s each on 4 vCPUs (AMD EPYC, Intel Xeon).", "r²SCAN relaxation, 127 runs (183 atoms): 111 to 763 s each on 16 vCPUs (AMD EPYC, Intel Xeon).", "HSE06 single point, 4 runs (183 atoms): 611 to 882 s each on 16 vCPUs (AMD EPYC, Intel Xeon)."]}